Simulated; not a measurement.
{"formula": "Ti3Cu3Ga2", "space_group": "Pmmm", "property": "orbital make-up of the electronic states", "method": {"name": "r²SCAN, with Löwdin's projections of the states", "program": "our DFT code", "known_error": "In our tests on 61 crystals, our DFT code and VASP agreed within 0.05 eV on a centre and 1 point on a share nine times in ten, but another choice of orbitals often changes a share by 10 to 60% of itself, and typically moves a centre by 0.1 eV, or by 0.3 for an early metal's d and 0.7 for a metal's p."}, "notes": ["Our DFT code projects the states on free atoms' orbitals, made orthogonal by Löwdin's method, and our own script averages over energy, so counts and shares are approximate.", "A shell's centre is the mean energy of the middle 80% of its filled states, over all its element's atoms, and its marks are the means around their 10% and 90% points. Its count includes its share of the bonds, so a formally empty shell has one too.", "Energies are from the Fermi level, and states are counted down to −12 eV, or −17 for Ti 3d, Ga 4s and Ga 4p. A shell may have gaps between its marks, so its centre is a mean and needn't be a level. Weight in a distant band can pull a mark far out, and the centre too.", "Densities of states are of both spins, and are converged to about 5%, except beside narrow peaks and in dips. Those at the Fermi level are averaged over about 0.1 eV, so beside a steep edge they take in its tail.", "The rest of the states lies in shells that aren't named, such as most elements' outer s, or in no orbital, as between the atoms. Most metals' empty p shells aren't projected on, so their neighbours' counts and shares take in part of that weight.", "The remaining notes are on the crystal's structure and ground state.", "r²SCAN can give a metal moments that are too large, or that the real one lacks, and can choose the wrong order."], "caution": "The crystal's structure or ground state is in some doubt; see the notes after the results.", "structure": {"cell": {"a": 3.97, "b": 4.034, "c": 7.123}, "sites": [["Ti", "1a", 0, 0, 0], ["Ti", "1c", 0, 0, 0.5], ["Ti", "1f", 0.5, 0.5, 0], ["Cu", "1h", 0.5, 0.5, 0.5], ["Cu", "2r", 0, 0.5, 0.2649], ["Ga", "2s", 0.5, 0, 0.2622]], "relaxed_in": "r²SCAN", "starting_structure": "a calculated one from the Alexandria database"}, "values": {"filled_shells": {"Ti 3d": {"electrons_per_atom": 3.0, "centre_eV": -1.74, "lower_mark_eV": -4.6, "upper_mark_eV": -0.3}, "Cu 3d": {"electrons_per_atom": 9.7, "centre_eV": -3.28, "lower_mark_eV": -4.1, "upper_mark_eV": -2.2}, "Ga 4s": {"electrons_per_atom": 1.3, "centre_eV": -6.87, "lower_mark_eV": -8.8, "upper_mark_eV": -2.4}, "Ga 4p": {"electrons_per_atom": 2.7, "centre_eV": -3.05, "lower_mark_eV": -6.0, "upper_mark_eV": -0.7}}, "states_at_the_fermi_level_per_eV_per_atom": 0.5, "mean_states_per_eV_per_atom_in_ranges_from_the_fermi_level": {"−1.5 to 0 eV": 0.71, "−0.3 to 0 eV": 0.65, "0 to 0.3 eV": 0.46, "0 to 1.5 eV": 0.75}, "shares_at_the_fermi_level_percent": {"Ti 3d": 67, "Ga 4p": 12, "Cu 3d": 11, "Ga 4s": 1, "the rest": 9}, "states_at_the_fermi_level_per_eV_per_atom_of_its_element": {"Ti 3d": 0.89, "Cu 3d": 0.14, "Ga 4s": 0.027, "Ga 4p": 0.23}}, "ground_state": {"method": "r²SCAN", "program": "our DFT code", "energy_above_hull_meV_per_atom": 80, "magnetic_order": "ferromagnetic", "kind_of_order_is_decided_in_this_method": false}, "notes_on_the_results": {"notes": ["Within 1.5 eV of the Fermi level the density of states, per eV and atom and averaged over about 0.1 eV, is highest (1.02) at +1.10 eV. Within 1.5 eV of the Fermi level it is lowest (0.46) at +0.15 eV.", "The remaining notes are on the crystal's structure and ground state.", "The magnetic order is undecided, since the lowest states are too close to rank with confidence."]}, "run_times": {"this_property": ["Our DFT code, r²SCAN single point with density of states (8 atoms, 405 k-points, 2,448-point k-mesh for the density of states, spin-polarised): 91 s on 16 vCPUs (Intel Xeon)."]}}